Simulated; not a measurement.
{"series": "SiBrI3* → SiI3* + Br*, on the clean faces of conductors", "what_changes": "the face", "about": "These values are gathered from the members' own records, and the series may have further members that aren't given here. A pair of members is compared in the methods that have both. The methods disagree on it if two put it in opposite orders, each by more than any stated margin, and it's otherwise too close to tell if one is within that margin. Signs are counted likewise. A percentage is null where the mean size is within the margin. Agreement between methods doesn't show that they're right.", "quantities": [{"quantity": "the reaction's energy, in eV"}, {"quantity": "the barrier, as the rise from the reactants to the highest of them, the top and the products, in eV", "methods_and_checks": ["Plane-wave PAW DFT. rev-vdW-DF2 made the structures and vibrations, from starts that learned potentials proposed, and r²SCAN+rVV10, optB88-vdW and RPBE are single points on those structures. optB88-vdW is close kin to rev-vdW-DF2, so their agreement shows little, and RPBE has no dispersion, so it binds large fragments too weakly. A star marks what is adsorbed. Each fragment is alone in its cell on a clean face, where a film that grows is crowded and rough. Energies are electronic, with no zero-point energy unless they say so. Against 15 barriers of small molecules on Ru, Rh, Ir and NiAl, derived from measurements (three are those of functionals that match molecular beams, one of them RPBE), the mean absolute error was 0.41 eV (46% of the mean size) in rev-vdW-DF2, 0.50 (55%) in r²SCAN+rVV10, 0.35 (39%) in optB88-vdW and 0.16 (18%) in RPBE. On average rev-vdW-DF2 put the 7 from the gas 0.56 eV (77%) too low, the 5 splittings on the surface 0.29 eV (31%) too low and the 3 recombinations 0.28 eV (22%) too high. In rev-vdW-DF2, 29 differences between them of over 0.2 eV (0.87 on average) were 58% off, and 86% had the right sign. So rev-vdW-DF2 missed our pass mark (0.2 eV and 25%, with differences under 50% off and 85% right in sign). RPBE met it. Trends between faces are barely tested. No measured case had a halogen, a precursor or a large ligand, or was on Mo or a silicide."], "members": [{"member": "C49-TiSi₂(021)", "note": "Further bonds part past its top. SiBrI3* is taken as it lands from the gas, with no full bond from its Si to the slab. A form with one may be much lower, and may be the one in which it lands on another face. SiI3* moves an atom of the slab by 1.19 Å, so it doesn't simply lie on the face as that was cut. ", "r²SCAN+rVV10": 0.55, "optB88-vdW": 0.49, "RPBE": 0.61}, {"member": "C54-TiSi₂(111)", "note": "On the lowest proposed path DFT couldn't converge this step's saddle, so the barrier is only an estimate, which may be too high or too low. SiBrI3* is taken as it lands from the gas, with no full bond from its Si to the slab. A form with one may be much lower, and may be the one in which it lands on another face.", "rev-vdW-DF2": 0.22, "r²SCAN+rVV10": 0.28, "optB88-vdW": 0.21, "RPBE": 0.14}, {"member": "Mo₃Si(110)", "note": "In DFT a rough band between a minimum of the reactants and one of the products showed no saddle above both, so the top is the highest minimum on it. On PET-MAD the molecule broke as it landed in 23 of 112 tries, so it probably also has a faster way to split than this one.", "rev-vdW-DF2": 0.47, "r²SCAN+rVV10": 0.45, "optB88-vdW": 0.42, "RPBE": 0.22}, {"member": "Mo₅Si₃(110)", "rev-vdW-DF2": 0.39, "r²SCAN+rVV10": 0.55, "optB88-vdW": 0.41, "RPBE": 0.49}, {"member": "NbSi₂(10-12)", "note": "On the lowest proposed path DFT couldn't converge this step's saddle, so the barrier is only an estimate, which may be too high or too low. Further bonds part past its top. SiBrI3* is taken as it lands from the gas, with no full bond from its Si to the slab. A form with one may be much lower, and may be the one in which it lands on another face. On PET-MAD the molecule broke as it landed in 17 of 112 tries, so it probably also has a faster way to split than this one.", "rev-vdW-DF2": 0.19, "r²SCAN+rVV10": 0.15, "optB88-vdW": 0.16, "RPBE": 0.1}, {"member": "TaSi₂(10-12)", "note": "Further bonds part past its top. SiBrI3* is taken as it lands from the gas, with no full bond from its Si to the slab. A form with one may be much lower, and may be the one in which it lands on another face.", "rev-vdW-DF2": 0.1, "r²SCAN+rVV10": 0.18, "optB88-vdW": 0.1, "RPBE": 0.07}, {"member": "TiSi(210)", "note": "In DFT a rough band between a minimum of the reactants and one of the products showed no saddle above both, so the top is the highest minimum on it. On PET-MAD the molecule broke as it landed in 60 of 112 tries, so it probably also has a faster way to split than this one.", "rev-vdW-DF2": 0.18, "r²SCAN+rVV10": 0.21, "optB88-vdW": 0.22, "RPBE": 0.22}, {"member": "ZrSi₂(021)", "note": "On the lowest proposed path DFT couldn't converge this step's saddle, so the barrier is only an estimate, which may be too high or too low. SiBrI3* is taken as it lands from the gas, with no full bond from its Si to the slab. A form with one may be much lower, and may be the one in which it lands on another face. The top moves an atom of the slab by 1.82 Å, so it doesn't simply lie on the face as that was cut.", "rev-vdW-DF2": 0.04, "r²SCAN+rVV10": 0.15, "optB88-vdW": 0.14, "RPBE": 0.44}, {"member": "hexagonal MoSi₂(10-11)", "note": "SiBrI3* is taken as it lands from the gas, with no full bond from its Si to the slab. A form with one may be much lower, and may be the one in which it lands on another face. Br* moves an atom of the slab by 0.8 Å, so it doesn't simply lie on the face as that was cut. SiI3* moves an atom of the slab by 0.9 Å, so it doesn't simply lie on the face as that was cut. ", "r²SCAN+rVV10": 0.77, "optB88-vdW": 0.71, "RPBE": 0.81}, {"member": "tetragonal MoSi₂(110)", "rev-vdW-DF2": 0.37, "r²SCAN+rVV10": 0.4, "optB88-vdW": 0.36, "RPBE": 0.33}, {"member": "tetragonal MoSi₂(112)", "note": "SiBrI3* is taken as it lands from the gas, with no full bond from its Si to the slab. A form with one may be much lower, and may be the one in which it lands on another face.", "rev-vdW-DF2": 0.21, "r²SCAN+rVV10": 0.32, "optB88-vdW": 0.21, "RPBE": 0.12}, {"member": "tetragonal WSi₂(112)", "note": "The saddle's mode hardly changes the reacting Br–Si distance, so it's mainly another motion, such as a turn, a slide or an approach to the slab. Further bonds part past its top. SiBrI3* is taken as it lands from the gas, with no full bond from its Si to the slab. A form with one may be much lower, and may be the one in which it lands on another face. ", "rev-vdW-DF2": 0.92, "r²SCAN+rVV10": 1.02, "optB88-vdW": 0.89, "RPBE": 0.86}]}]}